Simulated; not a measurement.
{"formula": "K3Ba2AmO6", "space_group": "C2/m", "property": "orbital make-up of the electronic states", "method": {"name": "r²SCAN, with Löwdin's projections of the states", "program": "our DFT code", "known_error": "In our tests on 61 crystals, our DFT code and VASP agreed within 0.05 eV on a centre and 1 point on a share nine times in ten, but another choice of orbitals often changes a share by 10 to 60% of itself, and typically moves a centre by 0.1 eV, or by 0.3 for an early metal's d and 0.7 for a metal's p."}, "notes": ["Our DFT code projects the states on free atoms' orbitals, made orthogonal by Löwdin's method, and our own script averages over energy, so counts and shares are approximate.", "A shell's centre is the mean energy of the middle 80% of its filled states, over all its element's atoms, and its marks are the means around their 10% and 90% points. Its count includes its share of the bonds, so a formally empty shell has one too.", "What a shell has below the lowest energy that is counted, as in the 2s bands of N, O and F, is left out, so its count can be short.", "Energies are from the valence-band top, and states are counted down to −12 eV, or −17 for K 3p and Ba 5p. A shell may have gaps between its marks, so its centre is a mean and needn't be a level. Weight in a distant band can pull a mark far out, and the centre too.", "In reality the 5f states of Am are much changed by spin–orbit coupling and by correlation, which are left out, so their figures are only a rough guide.", "The shares of the highest filled and the lowest empty state are means over any states that are degenerate with them. Those within 0.3 eV can differ, since a flatter band nearby can outweigh that state.", "The rest of the states lies in shells that aren't named, such as most elements' outer s, or in no orbital, as between the atoms. Most metals' empty p shells aren't projected on, so their neighbours' counts and shares take in part of that weight.", "The empty d shell of Ba is projected on for the shares, and not for the counts.", "The d shells of Ba and Am are wide enough to take in part of the neighbours' states, so their weight in the filled states can be too high.", "These states are calculated without spin–orbit coupling, which would split Ba 5p.", "The remaining notes are on the crystal's structure and ground state.", "Nearly all the compounds of Am from which the hull is built are copies of like elements' compounds, so a missing competing phase is likelier than usual.", "A partly filled 5f shell has several states in r²SCAN, and a calculation can end in one that is up to 0.1 eV per atom above the lowest, with another gap and another ranking of the magnetic orders. In our tests against measurement, r²SCAN bound trivalent americium too weakly, by about 0.8 eV for each Am atom, and tetravalent by 0.4. So it can make americium divalent where it really isn't.", "r²SCAN puts the filled 5f levels of americium too high and the empty ones too low, so the real gap may be much wider than r²SCAN's, as it was by 1.5 to 2 eV in our tests of three dioxides.", "With spin–orbit coupling a gap in r²SCAN is usually too narrow, so it needn't be nearer the real one than the gap without.", "r²SCAN can choose the wrong magnetic order, or give one to a crystal that really has none."], "caution": "The crystal's structure or ground state is in some doubt; see the notes after the results.", "structure": {"cell": {"a": 6.543, "b": 11.375, "c": 6.544, "beta": 109.7}, "sites": [["K", "2a", 0, 0, 0], ["K", "4g", 0, 0.3426, 0], ["Ba", "4h", 0, 0.1674, 0.5], ["Am", "2d", 0, 0.5, 0.5], ["O", "4i", 0.2881, 0, 0.6928], ["O", "8j", 0.2033, 0.3626, 0.6987]], "relaxed_in": "r²SCAN", "starting_structure": "a guess, made by putting other elements into another crystal's structure, with its cell estimated from like compounds, by learned potentials and a fit to DFT's volumes"}, "values": {"filled_shells": {"K 3p": {"electrons_per_atom": 5.9, "centre_eV": -13.4, "lower_mark_eV": -13.6, "upper_mark_eV": -13.2}, "Ba 5p": {"electrons_per_atom": 5.9, "centre_eV": -11.39, "lower_mark_eV": -11.7, "upper_mark_eV": -10.3}, "Am 6d": {"electrons_per_atom": 1.5, "centre_eV": -2.69, "lower_mark_eV": -4.2, "upper_mark_eV": -2.1}, "Am 5f": {"electrons_per_atom": 5.8, "centre_eV": -1.19, "lower_mark_eV": -2.3, "upper_mark_eV": -0.1}, "O 2p": {"electrons_per_atom": 5.1, "centre_eV": -1.94, "lower_mark_eV": -2.9, "upper_mark_eV": -1.0}}, "shares_within_0.3_eV_of_the_valence_band_top_percent": {"Am 5f": 55, "O 2p": 39, "Ba 5d": 2, "the rest": 3}, "shares_within_0.3_eV_of_the_conduction_band_bottom_percent": {"Am 5f": 56, "O 2p": 32, "Ba 5d": 4, "the rest": 8}, "shares_of_the_highest_filled_state_percent": {"Am 5f": 48, "O 2p": 47, "Ba 5d": 2, "the rest": 3}, "shares_of_the_lowest_empty_state_percent": {"Am 5f": 58, "O 2p": 26, "Ba 5d": 5, "the rest": 11}, "other_spins_edge_below_the_valence_band_top_eV": 0.93, "other_spins_edge_above_the_conduction_band_bottom_eV": 1.65, "top_and_bottom_have_opposite_spins": false}, "ground_state": {"method": "r²SCAN", "program": "our DFT code", "energy_above_hull_meV_per_atom": 0, "magnetic_order": "ferromagnetic", "kind_of_order_is_decided_in_this_method": false}, "notes_on_the_results": {"notes": ["The highest energy at which K 3p holds most of the states is −13.17 eV, and the next band begins 1.45 eV above that. The highest energy at which Ba 5p holds most of the states is −10.97 eV, and the next band begins 7.80 eV above that.", "The remaining notes are on the crystal's structure and ground state.", "The ground state's moments on americium are the spins alone, without the orbital moments that spin–orbit coupling brings. The real moments on americium, and their order, may be quite different, or they may vanish.", "The magnetic order is undecided, since the lowest states are too close to rank with confidence.", "The gap depends on the order: in r²SCAN and on the same k-points, another state, with opposed spins and no net moment, has a gap that is 0.10 eV wider."]}, "run_times": {"this_property": ["Our DFT code, r²SCAN single point with density of states, 2 runs (12 atoms, 100 k-points, 900-point k-mesh for the density of states, spin-polarised): 50 to 74 s each on 16 vCPUs.", "Of these, the runs added for the analysis of the shells (methods run: r²SCAN) used 20 vCPU-minutes.", "Of these, the runs added for the analysis of the band edges (methods run: r²SCAN) used 13 vCPU-minutes.", "A calculation may also rest on runs that weren't added for it."]}}